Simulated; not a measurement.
{"formula": "Ca4Ni3Bi8", "space_group": "P-4m2", "property": "orbital make-up of the electronic states", "method": {"name": "r²SCAN+rVV10, with Löwdin's projections of the states", "program": "our DFT code", "known_error": "In our tests on 61 crystals, our DFT code and VASP agreed within 0.05 eV on a centre and 1 point on a share nine times in ten, but another choice of orbitals often changes a share by 10 to 60% of itself, and typically moves a centre by 0.1 eV, or by 0.3 for an early metal's d and 0.7 for a metal's p."}, "notes": ["Our DFT code projects the states on free atoms' orbitals, made orthogonal by Löwdin's method, and our own script averages over energy, so counts and shares are approximate.", "A shell's centre is the mean energy of the middle 80% of its filled states, over all its element's atoms, and its marks are the means around their 10% and 90% points. Its count includes its share of the bonds, so a formally empty shell has one too.", "Energies are from the Fermi level, and states are counted down to −12 eV, or −17 for Bi 6s and Bi 6p. A shell may have gaps between its marks, so its centre is a mean and needn't be a level. Weight in a distant band can pull a mark far out, and the centre too.", "Densities of states are of both spins, and are converged to about 5%, except beside narrow peaks and in dips. Those at the Fermi level are averaged over about 0.1 eV, so beside a steep edge they take in its tail.", "The rest of the states lies in shells that aren't named, such as most elements' outer s, or in no orbital, as between the atoms. Most metals' empty p shells aren't projected on, so their neighbours' counts and shares take in part of that weight.", "The empty d shell of Ca is projected on for the shares, and not for the counts.", "The d shell of Ca is wide enough to take in part of the neighbours' states, so its weight at the Fermi level can be too high.", "These states are calculated without spin–orbit coupling, which would split Bi 6p."], "values": {"filled_shells": {"Ni 3d": {"electrons_per_atom": 9.0, "centre_eV": -1.74, "lower_mark_eV": -2.9, "upper_mark_eV": -0.8}, "Bi 6s": {"electrons_per_atom": 1.8, "centre_eV": -10.95, "lower_mark_eV": -12.2, "upper_mark_eV": -7.0}, "Bi 6p": {"electrons_per_atom": 3.8, "centre_eV": -2.57, "lower_mark_eV": -5.0, "upper_mark_eV": -0.6}}, "states_at_the_fermi_level_per_eV_per_atom": 0.6, "mean_states_per_eV_per_atom_in_ranges_from_the_fermi_level": {"−1.5 to 0 eV": 0.93, "−0.3 to 0 eV": 0.61, "0 to 0.3 eV": 0.57, "0 to 1.5 eV": 0.42}, "shares_at_the_fermi_level_percent": {"Bi 6p": 52, "Ni 3d": 24, "Ca 3d": 18, "Bi 6s": 2, "the rest": 4}, "states_at_the_fermi_level_per_eV_per_atom_of_its_element": {"Ca 3d": 0.4, "Ni 3d": 0.71, "Bi 6s": 0.022, "Bi 6p": 0.58}}, "structure": {"cell": {"a": 4.505, "c": 19.446}, "sites": [["Ca", "2g", 0, 0.5, 0.1178], ["Ca", "2g", 0, 0.5, 0.6163], ["Ni", "1a", 0, 0, 0], ["Ni", "1b", 0.5, 0.5, 0], ["Ni", "1c", 0.5, 0.5, 0.5], ["Bi", "2e", 0, 0, 0.251], ["Bi", "2f", 0.5, 0.5, 0.2501], ["Bi", "2g", 0, 0.5, 0.439], ["Bi", "2g", 0, 0.5, 0.9314]], "relaxed_in": "r²SCAN+rVV10", "starting_structure": "a calculated one from the Alexandria database"}, "ground_state": {"method": "r²SCAN+rVV10", "program": "our DFT code", "energy_above_hull_meV_per_atom": 66, "magnetic_order": "none"}, "notes_on_the_results": {"notes": ["Within 1.5 eV of the Fermi level the density of states, per eV and atom and averaged over about 0.1 eV, is highest (2.06) at the lower end of that range. Within 1.5 eV of the Fermi level it is lowest (0.27) at the upper end of that range."]}, "run_times": {"this_property": ["Our DFT code, r²SCAN+rVV10 single point with density of states, 2 runs (15 atoms, 192 k-points, 900-point k-mesh for the density of states): 88 to 92 s each on 16 vCPUs (AMD EPYC).", "Of these, the runs added for the analysis of the shells (methods run: r²SCAN+rVV10) used 25 vCPU-minutes.", "Of these, the runs added for the analysis of the Fermi level (methods run: r²SCAN+rVV10) used 23 vCPU-minutes.", "A calculation may also rest on runs that weren't added for it."]}}